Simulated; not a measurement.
{"formula": "LaCeCd2As2O2", "space_group": "P4mm", "property": "Bader charges", "method": {"name": "r²SCAN, with Bader's analysis of the density", "program": "our DFT code", "known_error": "In our tests on over 100 crystals, our DFT code's and VASP's mean charges of an element differed by 0.01 e in the median, and by about 0.3 e at most, in perchlorates, where our DFT code's match a calculation with all the electrons."}, "notes": ["A Bader charge is not an oxidation state: in a salt it's usually smaller, and in an alloy it also counts how the atoms share the space.", "Our own script averages the atoms' charges, and gives any maximum of the density on a bond between two like atoms of a non-metal or metalloid to those atoms.", "The remaining notes are on the crystal's structure and ground state.", "r²SCAN leaves the 4f electron of trivalent Ce at the Fermi level, which can make an insulator a metal. A partly filled 4f shell has several states in r²SCAN, and a calculation can end in one that is up to 0.1 eV per atom above the lowest.", "Beside the open 4f shell of trivalent Ce, Eu or Yb, the gap in r²SCAN usually opens at the 4f levels, and was 4 to 8 times too narrow in our tests on five oxides.", "r²SCAN can choose the wrong magnetic order, or give one to a crystal that really has none."], "caution": "The crystal's structure or ground state is in some doubt; see the notes after the results.", "values": {"mean_charges_e": {"La": 2.03, "Ce": 2.01, "Cd": 0.42, "As": -1.09, "O": -1.35}, "mean_basin_volumes_Å3": {"La": 20.3, "Ce": 19.8, "Cd": 19.4, "As": 29.2, "O": 13.6}}, "structure": {"cell": {"a": 4.211, "c": 9.274}, "sites": [["La", "1a", 0, 0, 0], ["Ce", "1b", 0.5, 0.5, 0.2475], ["Cd", "2c", 0.5, 0, 0.6233], ["As", "1a", 0, 0, 0.4317], ["As", "1b", 0.5, 0.5, 0.816], ["O", "2c", 0.5, 0, 0.1265]], "relaxed_in": "r²SCAN", "starting_structure": "a calculated one from the Open Quantum Materials Database"}, "ground_state": {"method": "r²SCAN", "program": "our DFT code", "energy_above_hull_meV_per_atom": 0, "magnetic_order": "ferromagnetic", "kind_of_order_is_decided_in_this_method": false}, "notes_on_the_results": {"notes": ["The remaining notes are on the crystal's structure and ground state.", "The magnetic order is undecided, since the lowest states are too close to rank with confidence.", "The gap depends on the order: in r²SCAN and on the same k-points, another state, with opposed spins and no net moment, has a gap that is 0.16 eV wider.", "In its magnetic order, a distortion shifts atoms by up to 0.03 Å, which is averaged out in the structure that is given.", "The search for the ground state has two passes, and its times and messages cover both. That descent is used where it ends clearly lower. The competing phases had no such descent, so a magnetic one may have a lower state too, which would raise the crystal against it.", "The filling of the orbitals can lower the symmetry, and so split sites and k-points that would be equivalent. The space group, polarity and names of k-points here are those of the structure with any slight distortion averaged out. To within 0.01 Å, the relaxed atoms themselves have the space group Pm."]}, "run_times": {"this_property": ["Our DFT code, r²SCAN single point with Bader charges (8 atoms, 240 k-points, spin-polarised): 6.5 min on 4 vCPUs (Intel Xeon)."]}}